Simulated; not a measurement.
{"material": "amorphous C₅₈Si₄₂ at 2.582 g/cm³", "nominal_atomic_percent": {"C": 58.0, "Si": 42.0}, "how_its_cells_were_made": "Learned potentials (NEPs) cooled 6 melts of about 100 atoms (starting temperature 3600 to 4100 K) at 7.9 to 9 K/ps, at the stated density. Of several coolings of each, the amorphous one of lowest energy was annealed by the learned potential PET-MAD. The amorphous ones were 6 from the NEP fitted to PBEsol. VASP, in r²SCAN+rVV10 without spin, then relaxed each glass's atoms at 0 K. Springs hindered gas molecules from forming while it was hot. The density is an input. So fast a quench leaves far more dangling bonds than a real film has, and the composition may really crystallise or unmix.", "cell": "Number 2 of 6. One cell's values scatter about the glass's.", "atoms_in_the_cell": {"C": 58, "Si": 42}, "structure": {"method": "A learned potential's quench, last relaxed in r²SCAN+rVV10 by our DFT code.", "cubic_cell_side_angstrom": 10.646, "positions_angstrom": {"C": [[9.67, 10.49, 9.78], [6.77, 4.04, 7.17], [6.26, 6.68, 7.91], [3.78, 10.04, 0.32], [6.45, 6.29, 4.99], [4.46, 8.27, 4.27], [6.36, 10.59, 9.85], [4.84, 9.16, 1.2], [0.85, 3.9, 10.44], [4.69, 2.18, 0.94], [4.38, 1.94, 8.88], [0.81, 5.37, 10.2], [5.55, 6.4, 2.11], [8.81, 4.37, 1.16], [8.43, 0.6, 7.2], [4.53, 3.38, 1.67], [1.41, 1.2, 0.73], [8.75, 6.6, 2.86], [5.93, 0.73, 6.04], [5.69, 5.17, 7.58], [9.43, 8.16, 0.81], [4.82, 8.7, 5.52], [2.95, 0.27, 3.15], [9.41, 7.22, 8.57], [10.53, 3.12, 9.76], [7.05, 3.98, 3.47], [10.39, 1.15, 3.69], [0.64, 3.34, 5.51], [7.91, 8.46, 5.96], [3.11, 10.52, 7.55], [9.96, 7.1, 1.91], [7.64, 1.47, 1.51], [4.97, 3.31, 5.3], [4.25, 2.92, 8.09], [7.84, 7.96, 0.36], [2.2, 1.15, 7.23], [8.03, 10.63, 1.84], [0.75, 8.88, 5.31], [0.84, 10.43, 1.3], [4.01, 6.39, 10.21], [3.47, 0.89, 4.5], [0.85, 8.87, 4.01], [9.6, 6.22, 5.69], [1.26, 5.67, 7.2], [9.22, 1.51, 6.85], [0.63, 4.47, 2.66], [7.18, 5.2, 9.94], [1.12, 1.54, 7.96], [2.46, 5.62, 7.85], [7.66, 2.34, 9.63], [3.29, 3.74, 2.26], [9.83, 3.83, 8.53], [2.58, 7.92, 1.87], [0.52, 8.77, 6.61], [1.36, 5.52, 3.67], [7.45, 4.95, 0.76], [3.54, 3.83, 5.46], [1.48, 8.33, 9.52]], "Si": [[9.62, 10.04, 1.0], [0.44, 1.26, 9.72], [4.47, 0.09, 9.31], [10.56, 2.75, 7.1], [0.53, 5.3, 5.47], [10.4, 2.99, 3.89], [7.12, 2.13, 3.19], [5.43, 5.76, 9.34], [10.49, 5.64, 8.53], [5.01, 6.53, 3.85], [5.19, 1.66, 4.42], [2.39, 2.29, 5.57], [6.25, 7.58, 6.32], [1.08, 7.31, 2.89], [9.49, 7.69, 6.76], [8.78, 4.51, 3.07], [6.32, 1.65, 0.15], [3.7, 9.18, 2.81], [8.03, 0.55, 9.1], [5.99, 4.56, 1.97], [5.74, 2.47, 6.81], [3.89, 4.64, 7.16], [4.25, 10.42, 5.98], [10.21, 8.47, 9.71], [2.09, 9.13, 0.5], [8.73, 2.67, 0.48], [6.71, 9.49, 0.76], [2.35, 6.38, 9.58], [8.64, 0.51, 3.74], [7.6, 10.3, 5.74], [10.39, 5.39, 1.2], [7.87, 3.89, 8.68], [8.28, 6.93, 4.66], [3.16, 4.87, 3.81], [4.27, 7.28, 1.09], [7.33, 6.68, 1.62], [7.7, 6.88, 9.24], [1.63, 3.26, 1.49], [3.28, 0.97, 1.28], [6.47, 4.47, 5.21], [1.79, 9.16, 7.88], [1.06, 10.6, 3.15]]}}, "density": {"method": "It's an input.", "g_per_cm3": 2.58}, "pressure": {"method": "The static pressure at that density, in r²SCAN+rVV10 by our DFT code.", "known_error": "It was within 1.5 GPa of VASP's in 19 films. It depends on the quench, and isn't a prediction of a deposited film's stress.", "gpa": -7.7}, "thermal_conductivity": {"method": "Calculated by the harmonic theory of Allen and Feldman, in r²SCAN+rVV10 without spin, by our plane-wave PAW DFT code. That relaxed the cell's atoms again at its volume, to 0.003 eV/Å, and found its force constants by perturbation theory, at 500 eV and the k-point (¼, ¼, ¼). They were interpolated to 4×4×4 wavevectors, with the long-ranged forces of the Born charges. A mode's diffusivity sums its couplings to the others by the heat flux, and we gave that sum's delta function a Gaussian's standard deviation of 1.7 meV, which is four spacings of the lower half of the modes. The modes have Bose–Einstein statistics, and the structure is frozen at every temperature. Anharmonicity, the long free paths of sound waves, any electrons' heat and a film's interfaces are left out.", "known_error": "It failed its check, and can read far too low. For 17 films of silicon nitride, silicon and carbon at room temperature, it gave a median 0.7 of the measured value, and 0.4 to 1.0 for eight in ten. It told them apart no better than one constant does. Hydrogenated silicon came out at a third of the measured value, and a bulk diamond-like carbon at under a tenth. Three carbon films read 0.8 to 1.5 at room temperature, and 0.4 to 0.9 at 100 K.", "cautions": ["Some of these results are doubtful; see the notes after them."], "at_300_k_w_per_m_k": 1.19, "along_x_y_and_z_at_300_k_w_per_m_k": [1.22, 1.16, 1.2], "by_temperature_w_per_m_k": {"100 K": 0.484, "150 K": 0.765, "200 K": 0.964, "250 K": 1.1, "300 K": 1.19, "400 K": 1.31, "500 K": 1.37, "600 K": 1.4}, "notes_on_the_results": {"cautions": ["In this cell, halving or doubling the Gaussian changes the value at 300 K by 11%.", "In this cell, halving or doubling the Gaussian changes the value at 100 K by 24%."]}}, "dielectric_response": {"method": "Perturbation theory in r²SCAN+rVV10 by our DFT code, on a shifted 2×2×2 mesh, with the ions' part from the harmonic modes at Γ. One soft mode can dominate that part in a cell.", "known_error": "These weren't checked against measurements, and defect levels in a quenched cell's gap can inflate them. In 16 cells the electronic constant was a median 7% above that of a method in VASP, and the static one 11%.", "electronic_dielectric_constant": 9.38, "static_dielectric_constant": 13.6, "mean_born_charges_e": {"C": -1.85, "Si": 2.56}}, "run_times": ["r²SCAN+rVV10 relaxation, perturbation theory with a field and Allen–Feldman sums in our DFT code (100 atoms): 540 s on 16 vCPUs (AMD EPYC)."]}